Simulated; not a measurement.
{"formula": "ScZr5", "space_group": "Amm2", "property": "relaxed structure and formation energy", "method": {"name": "r²SCAN", "program": "dft", "known_error": "On alloys and other crystals with few anions or none in our tests, it missed measured formation enthalpies by 0.05 eV per atom and volumes by 1.5% on average. Its competing phases and elements may have used any of our builds. Put on one zero, their energies agreed within 0.13 meV per atom in nine of ten, but about one magnetic run in fifty ended in another state."}, "notes": ["A learned potential took the relaxation's first steps, and DFT finished it. No distortion of lower symmetry was looked for, except any that an order of spins or orbitals brings, so the crystal may be unstable against one.", "The hull is built from a list of measured and predicted phases of these elements, in the same method. Most of those were relaxed by a learned potential and then loosely by DFT, which in a few left the potential's cell as it was.", "In our tests the cohesive energies of 22 transition metals missed by 0.4 eV per atom on average, and a compound carries its elements' errors in proportion.", "The states at the Fermi level are averaged over about 0.1 eV.", "A label such as Zr1 counts that element's sites, in the structure's order.", "The formation energy is relative to hcp Sc (ferromagnetic in r²SCAN, unlike the real metal; the moments lower that metal by about 40 meV per Sc atom) and ω-Zr (lower in r²SCAN than its usual form)."], "values": {"formation_energy_eV_per_atom": 0.002, "energy_above_hull_meV_per_atom": 21, "cohesive_energy_eV_per_atom": 5.41, "band_gap_eV": 0.0, "states_at_fermi_level_per_eV_per_atom": 0.7, "unenhanced_sommerfeld_coefficient_mJ_per_K2_per_mol_of_atoms": 1.64, "density_g_per_cm3": 5.88, "volume_Å3_per_atom": 23.57, "magnetic_order": "none", "dimensions_of_bonding": 3, "is_polar": true, "nearest_neighbours_Å": {"Sc–Zr": 3.17, "Zr–Zr": 3.17}, "neighbours": {"Sc": "10 Zr at 3.17 to 3.28 Å and 2 Sc at 3.25 Å [anticuboctahedron]", "Zr1": "10 Zr at 3.17 to 3.26 Å and 2 Sc at 3.28 Å [anticuboctahedron]", "Zr2": "10 Zr (6 at 3.18, 2 at 3.25 and 2 at 3.26 Å) and 2 Sc at 3.25 Å [anticuboctahedron]", "Zr3": "2 Sc at 3.17 Å and 10 Zr at 3.18 to 3.28 Å [anticuboctahedron]", "Zr4": "8 Zr (2 at 3.17, 4 at 3.25 and 2 at 3.28 Å) and 4 Sc at 3.19 Å [anticuboctahedron]", "Zr5": "12 Zr (6 at 3.18, 4 at 3.25 and 2 at 3.26 Å) [anticuboctahedron]"}, "lowest_mixture_of_other_formulas": [{"formula": "ScZr8", "space_group": "P6/mmm", "share_of_atoms": 0.938, "formation_energy_eV_per_atom": -0.02, "structure_is_by_analogy": true}, {"formula": "Sc", "share_of_atoms": 0.062}], "energy_above_that_mixture_meV_per_atom": 21}, "structure": {"cell": {"a": 5.131, "b": 3.248, "c": 16.968}, "sites": [["Sc", "2a", 0, 0, 0], ["Zr", "2a", 0, 0, 0.332], ["Zr", "2a", 0, 0, 0.6657], ["Zr", "2b", 0.5, 0, 0.1099], ["Zr", "2b", 0.5, 0, 0.4419], ["Zr", "2b", 0.5, 0, 0.7763]], "relaxed_in": "r²SCAN", "before_relaxation": {"source": "a calculated one from the Alexandria database", "space_group": "Amm2", "cell": {"a": 5.134, "b": 3.235, "c": 16.91}, "sites": [["Sc", "2a", 0, 0, 0], ["Zr", "2a", 0, 0, 0.3326], ["Zr", "2a", 0, 0, 0.6658], ["Zr", "2b", 0.5, 0, 0.1096], ["Zr", "2b", 0.5, 0, 0.4425], ["Zr", "2b", 0.5, 0, 0.7764]]}}, "notes_on_the_results": {"notes": ["Another structure of this formula, one built by analogy with a form of ScHf₅, in space group P-62m, lies 7 meV per atom below the crystal. That structure has a formation energy of −0.005 eV per atom and 23.5 Å³ per atom, and is listed with 6 atoms in its primitive cell. On its own mesh of k-points, that structure's gap is zero in r²SCAN.", "No lower state came from starting with parallel spins."]}, "run_times": {"relaxation_and_ground_state": ["The learned potential PET-MAD, first guess at the structure, which DFT may not use (6 atoms): 13 s on 4 vCPUs (AMD EPYC).", "r²SCAN single point, 5 runs (6 atoms): from 14 s (288 k-points, light settings) to 45 s (288 k-points, spin-polarised, light settings) on 4 vCPUs (Intel Xeon), summing to 2.4 min.", "r²SCAN relaxation (6 atoms, 288 k-points, 5 steps): 38 s on 4 vCPUs (Intel Xeon).", "r²SCAN relaxation (6 atoms, 630 k-points, 4 steps): 8 s on 16 vCPUs (AMD EPYC).", "r²SCAN single point with band energies (6 atoms, 336 k-points, bands at 281 k-points): 25 s on 16 vCPUs (AMD EPYC).", "Together these used 22 vCPU-minutes."]}}